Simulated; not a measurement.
{"formula": "Ti4V3Co5", "space_group": "Amm2", "property": "magnetic ground state among collinear orders", "method": {"name": "r²SCAN", "program": "dft", "known_error": "On metals with no moment on V to Ni or in an f shell in our tests, it told rightly whether a magnet has a net moment or is an antiferromagnet in 4 of 7, gave moments to 7 of 18 that have no magnetic order, and made weak magnets' moments several times too large. Its competing phases and elements may have used any of our builds. Put on one zero, their energies agreed within 0.13 meV per atom in nine of ten, but about one magnetic run in fifty ended in another state."}, "notes": ["The moments are spins alone, and a site's is that within a sphere whose radius is about 0.4 of its atom's shortest bond.", "A label such as Ti2 counts that element's sites, in the structure's order.", "r²SCAN puts the magnetic metals Cr, Fe and Co too low in energy beside many of their compounds, so one that has been made can seem unstable, most of all where that element is among its competing phases.", "Plain r²SCAN's moments in the antiferromagnetic metals that we tested were about right where the measured ones are large, but 1 to 2 μB too high where those are about 2 μB or less. Plain r²SCAN also gives moments, small or large, to many metals that have no magnetic order."], "caution": "Some of these results are doubtful; see the notes after them.", "values": {"magnetic_order": "antiferromagnetic", "kind_of_order_is_decided_in_this_method": false, "net_moment_μB_per_formula_unit": 0.0, "site_moments_μB": {"Ti2": [0.36, -0.36], "V1": [0.1, -0.1], "Co1": [0.21, -0.21], "Co2": [0.04, -0.04], "Co3": [0.27, -0.27]}, "list_of_orders": [{"order": "the ground state's order (spins opposed in all of the Co1–Co3 pairs at 2.34 Å, none of the Co3–Co3 pairs at 2.35 Å, all of the Co3–Ti2 pairs at 2.75 Å, none at 2.77 Å and none of the Ti2–Ti2 pairs at 4.91 Å)", "energy_meV_per_magnetic_atom": -0.4}, {"order": "parallel spins (no moment on Co)", "energy_meV_per_magnetic_atom": 0}, {"order": "spins opposed in all of the Co3–Co3 pairs at 2.35 Å, all of the Co3–Ti2 pairs at 2.75 Å, half at 2.77 Å and none of the Ti2–Ti2 pairs at 4.91 Å (0.2 μB on only 2/3 of the Co)", "energy_meV_per_magnetic_atom": 0.3}]}, "structure": {"cell": {"a": 7.585, "b": 4.892, "c": 8.339}, "sites": [["Ti", "4c", 0.1942, 0, 0], ["Ti", "4c", 0.3238, 0, 0.3347], ["V", "2a", 0, 0, 0.4657], ["V", "4c", 0.2567, 0, 0.6671], ["Co", "2b", 0.5, 0, 0.8375], ["Co", "4d", 0, 0.2473, 0.2346], ["Co", "4e", 0.5, 0.2404, 0.0796]], "relaxed_in": "r²SCAN", "starting_structure": "a guess, made by putting other elements into another crystal's structure, and relaxing or resizing it with learned potentials"}, "ground_state": {"method": "r²SCAN", "program": "dft", "energy_above_hull_meV_per_atom": 103}, "notes_on_the_results": {"notes": ["By their coarse meshes of k-points, the list's energies can be several meV off.", "The magnetic order is undecided, since the lowest states are too close to rank with confidence. One of them has a net moment of 1.0 μB per formula unit, and the values are for another. Spins are opposed in all of the Co1–Co3 pairs at 2.34 Å and in none of the Co3–Co3 pairs at 2.35 Å. The spins form (001) layers 2.1 Å apart, two up and two down. DFT often gives a metal weak moments that the real one lacks, so this one's may not be real.", "This is the lowest state found from 13 collinear starts. The list's distances and energies, per magnetic atom, are from rougher runs with fewer k-points, on the structure relaxed from parallel spins. With the full k-points, and relaxed only where that promised a gain, this state lies 0.6 meV per magnetic atom below parallel spins. Relaxing this order promised next to no gain, so its structure is the one to which the parallel start relaxed. The list leaves out further states, from +0.3 up. The atoms that count as magnetic here are half of the Ti and 3/5 of the Co."]}}